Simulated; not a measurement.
{"formula": "Th(SeO3)2", "space_group": "Pna2_1", "property": "relaxed structure and formation energy", "method": {"name": "r²SCAN", "program": "our DFT code", "known_error": "On oxides and halides in our tests, it missed measured formation enthalpies by 0.07 eV per atom and volumes by 1% on average. Its competing phases and elements may have used any of our builds. Put on one zero, their energies agreed within 0.13 meV per atom in nine of ten, but about one magnetic run in fifty ended in another state."}, "notes": ["A learned potential took the relaxation's first steps, and DFT finished it. No distortion of lower symmetry was looked for, except any that an order of spins or orbitals brings, so the crystal may be unstable against one.", "The values with spin–orbit coupling rest on a further run, with no atom moved. All the others leave it out. In our tests on ThN and ThTe, the coupling raised the formation energy by 0.01 eV per atom in our DFT code, but by 0.06 and 0.03 in VASP.", "The hull is built from a list of measured and predicted phases of these elements, in the same method. Most of those were relaxed by a learned potential and then loosely by DFT, which in a few left the potential's cell as it was.", "In our tests the cohesive energies of Th to Cm missed by up to 1 eV per atom.", "A label such as Se1 counts that element's sites, in the structure's order.", "The formation energy is relative to fcc Th, trigonal Se and O₂ molecules.", "Thorium has no stable isotope, so this crystal is radioactive.", "The gap in r²SCAN is typically 20 to 30% too narrow, by our tests."], "values": {"formation_energy_eV_per_atom": -1.967, "energy_above_hull_meV_per_atom": 5, "cohesive_energy_eV_per_atom": 5.08, "band_gap_eV": 4.53, "gap_is_direct": true, "least_direct_gap_eV": 4.53, "density_g_per_cm3": 5.95, "volume_Å3_per_atom": 15.07, "magnetic_order": "none", "formation_energy_with_spin_orbit_eV_per_atom": -1.965, "band_gap_with_spin_orbit_eV": 4.52, "least_direct_gap_with_spin_orbit_eV": 4.52, "dimensions_of_bonding": 3, "is_polar": true, "nearest_neighbours_Å": {"Se–O": 1.68, "Th–O": 2.32}, "neighbours": {"Th": "8 O at 2.32 to 2.79 Å [1 more O at 3.25 Å]", "Se1 and Se2": "3 O at 1.68 to 1.74 Å [SeO₃ trigonal pyramid]", "O1": "1 Se at 1.72 Å and 2 Th at 2.43 and 2.79 Å", "O2, O3, O4 and O6": "1 Se at 1.68 to 1.71 Å and 1 Th at 2.32 to 2.39 Å", "O5": "1 Se at 1.74 Å and 2 Th at 2.45 and 2.54 Å"}, "lowest_mixture_of_other_formulas": [{"formula": "Th(SeO3)(SeO4)", "space_group": "P2_1/c", "share_of_atoms": 0.889, "formation_energy_eV_per_atom": -1.812, "structure_is_from": "the Materials Project"}, {"formula": "ThO2", "space_group": "Fm-3m", "share_of_atoms": 0.067, "formation_energy_eV_per_atom": -4.194, "structure_is_from": "the Materials Project"}, {"formula": "Se", "share_of_atoms": 0.044}], "energy_above_that_mixture_meV_per_atom": -76}, "structure": {"cell": {"a": 7.252, "b": 11.179, "c": 6.691}, "sites": [["Th", "4a", 0.1507, 0.1464, 0], ["Se", "4a", 0.0474, 0.8162, 0.0111], ["Se", "4a", 0.1481, 0.4583, 0.0512], ["O", "4a", 0.027, 0.6407, 0.6], ["O", "4a", 0.0706, 0.9556, 0.114], ["O", "4a", 0.0729, 0.2484, 0.7023], ["O", "4a", 0.1252, 0.1581, 0.3448], ["O", "4a", 0.1865, 0.8466, 0.5278], ["O", "4a", 0.1932, 0.512, 0.2806]], "relaxed_in": "r²SCAN", "before_relaxation": {"source": "a calculated one from the Materials Project", "space_group": "Pna2_1", "cell": {"a": 7.239, "b": 11.163, "c": 6.685}, "sites": [["Th", "4a", 0.1489, 0.1467, 0], ["Se", "4a", 0.0486, 0.8162, 0.0111], ["Se", "4a", 0.1461, 0.459, 0.0528], ["O", "4a", 0.0291, 0.6409, 0.602], ["O", "4a", 0.0688, 0.9559, 0.1168], ["O", "4a", 0.072, 0.25, 0.7022], ["O", "4a", 0.1256, 0.1583, 0.3449], ["O", "4a", 0.1882, 0.8467, 0.5278], ["O", "4a", 0.1924, 0.5115, 0.2838]]}}, "notes_on_the_results": {"notes": ["Through its 8 O, Th shares edges with 2 Th and 1 Se, and corners with 6 Se. Through its 3 O, Se1 shares corners with 3 Th. Through its 3 O, Se2 shares an edge with 1 Th, and corners with 3 Th.", "The crystal lies 5 meV per atom above another structure of this formula, one from the Materials Project in space group P2_1/c. That structure has a formation energy of −1.972 eV per atom and 15.6 Å³ per atom, and is listed with 36 atoms in its primitive cell. On its own mesh of k-points, that structure's gap is 4.6 eV in r²SCAN. The Materials Project or the COD lists a sample in that space group.", "The relaxed crystal is itself among the listed phases, one from the Materials Project, and the Materials Project or the COD lists a sample in its space group.", "No moments survive from a start with parallel spins.", "The band gap is direct, at Γ. The valence bands are as high at a point near k = (0, 0, 0.2), to within 0.01 eV. Here k is in the reciprocal axes of the conventional cell."]}, "run_times": {"relaxation_and_ground_state": ["The learned potential PET-MAD, first guess at the structure, which DFT may not use (36 atoms): 23 s on 4 vCPUs (AMD EPYC).", "Our DFT code, r²SCAN single point, 2 runs (36 atoms, 18 k-points): 35 s and 96 s (spin-polarised) on 4 vCPUs (Intel Xeon).", "Our DFT code, r²SCAN single point (36 atoms, 90 k-points): 40 s on 16 vCPUs (Intel Xeon).", "Our DFT code, r²SCAN relaxation (36 atoms, 18 k-points, 8 steps): 27 s on 16 vCPUs (Intel Xeon).", "Our DFT code, r²SCAN single point with band energies, 2 runs (36 atoms, 18 k-points): 38 s (bands at 25 k-points) and 71 s (bands at 55 k-points) on 16 vCPUs (Intel Xeon).", "Our DFT code, r²SCAN+SOC single point with band energies (36 atoms, 18 k-points, bands at 13 k-points): 64 s on 16 vCPUs (Intel Xeon).", "Together these used 74 vCPU-minutes."]}}